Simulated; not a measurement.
{"formula": "Ti4AlC2P", "space_group": "P-6m2", "property": "Bader charges", "method": {"name": "r²SCAN, with Bader's analysis of the density", "program": "our DFT code", "known_error": "In our tests on over 100 crystals, our DFT code's and VASP's mean charges of an element differed by 0.01 e in the median, and by about 0.3 e at most, in perchlorates, where our DFT code's match a calculation with all the electrons."}, "notes": ["Sites are numbered by element in the order of the structure's list, and are given only where an element's atoms differ by 0.05 e or more.", "A Bader charge is not an oxidation state: in a salt it's usually smaller, and in an alloy it also counts how the atoms share the space.", "Our own script averages the atoms' charges, and gives any maximum of the density on a bond between two like atoms of a non-metal or metalloid to those atoms.", "Electrons between the atoms, as in an electride, count as an atom's unless the density has a maximum there."], "structure": {"cell": {"a": 3.117, "c": 12.607}, "sites": [["Ti", "2g", 0, 0, 0.3621], ["Ti", "2h", "1/3", "2/3", 0.1792], ["Al", "1a", 0, 0, 0], ["C", "2i", "2/3", "1/3", 0.2682], ["P", "1d", "1/3", "2/3", 0.5]], "relaxed_in": "r²SCAN", "starting_structure": "a calculated one from the Open Quantum Materials Database"}, "values": {"mean_charges_e": {"Ti": 1.54, "Al": -0.83, "C": -2.02, "P": -1.3}, "charges_of_unlike_sites_e": {"Ti1": 1.63, "Ti2": 1.46}, "mean_basin_volumes_Å3": {"Ti": 9.4, "Al": 23.1, "C": 13.3, "P": 18.9}}, "ground_state": {"method": "r²SCAN", "program": "our DFT code", "energy_above_hull_meV_per_atom": 62, "magnetic_order": "none"}, "run_times": {"this_property": ["Our DFT code, r²SCAN single point with Bader charges (8 atoms, 1,024 k-points): 17 s on 4 vCPUs (AMD EPYC)."]}}